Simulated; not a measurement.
{"formula": "KPdSb2", "space_group": "R3m", "property": "Bader charges", "method": {"name": "r²SCAN+rVV10, with Bader's analysis of the density", "program": "our DFT code", "known_error": "In our tests on over 100 crystals, our DFT code's and VASP's mean charges of an element differed by 0.01 e in the median, and by about 0.3 e at most, in perchlorates, where our DFT code's match a calculation with all the electrons."}, "notes": ["A Bader charge is not an oxidation state: in a salt it's usually smaller, and in an alloy it also counts how the atoms share the space.", "Our own script averages the atoms' charges, and gives any maximum of the density on a bond between two like atoms of a non-metal or metalloid to those atoms.", "Electrons between the atoms, as in an electride, count as an atom's unless the density has a maximum there.", "The values leave out spin–orbit coupling."], "structure": {"cell": {"a": 4.252, "c": 21.926}, "sites": [["K", "3a", 0, 0, 0], ["Pd", "3a", 0, 0, 0.1707], ["Sb", "3a", 0, 0, 0.554], ["Sb", "3a", 0, 0, 0.7854]], "relaxed_in": "r²SCAN+rVV10", "starting_structure": "a calculated one from the Alexandria database"}, "values": {"mean_charges_e": {"K": 0.74, "Pd": -0.62, "Sb": -0.06}, "mean_basin_volumes_Å3": {"K": 23.6, "Pd": 21.4, "Sb": 34.7}}, "ground_state": {"method": "r²SCAN+rVV10", "program": "our DFT code", "energy_above_hull_meV_per_atom": 51, "magnetic_order": "none"}, "run_times": {"this_property": ["Our DFT code, r²SCAN+rVV10 single point with Bader charges (4 atoms, 2,048 k-points): 16 s on 4 vCPUs (AMD EPYC)."]}}